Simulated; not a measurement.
{"formula": "CuU2Si2O10(OH)2·6H2O", "space_group": "P-1", "property": "relaxed structure and formation energy", "method": {"name": "r²SCAN", "program": "dft", "known_error": "On compounds of Pa to Cm in our tests, with or without rVV10, it missed over 50 measured formation enthalpies by 0.07 to 0.08 eV per atom and 147 volumes by 2.2% on average. Its competing phases and elements may have used any of our builds. Put on one zero, their energies agreed within 0.13 meV per atom in nine of ten, but about one magnetic run in fifty ended in another state."}, "notes": ["The values with spin–orbit coupling rest on a further run, with no atom moved and the spins started along c. All the others leave it out. With Pa to Cm we haven't tested the coupling's effect on the formation energy against measurement, and it can differ much between functionals and between programs.", "The hull is built from a list of measured and predicted phases of these elements, in the same method. Most of those were relaxed by a learned potential and then loosely by DFT, which in a few left the potential's cell as it was.", "In our tests the cohesive energies of 22 transition metals missed by 0.4 eV per atom on average, and a compound carries its elements' errors in proportion.", "In our tests the cohesive energies of Th to Cm missed by up to 1 eV per atom.", "The formation energy leaves out zero-point energy, which matters with so much hydrogen.", "A label such as H1 counts that element's sites, in the structure's order.", "Our list of phases has no other structure of this formula, so none was compared.", "Uranium has no stable isotope, so this crystal is radioactive.", "r²SCAN can choose the wrong magnetic order, or give one to a crystal that really has none."], "caution": "Some of these results are doubtful; see the notes after them.", "values": {"formation_energy_eV_per_atom": -1.818, "energy_above_hull_meV_per_atom": 7, "cohesive_energy_eV_per_atom": 4.74, "band_gap_eV": 1.89, "gap_is_direct": false, "least_direct_gap_eV": 1.91, "density_g_per_cm3": 3.88, "volume_Å3_per_atom": 10.38, "magnetic_order": "ferromagnetic", "kind_of_order_is_decided_in_this_method": false, "net_moment_μB_per_formula_unit": 1.0, "formation_energy_with_spin_orbit_eV_per_atom": -1.826, "band_gap_with_spin_orbit_eV": 1.85, "dimensions_of_bonding": 3, "is_polar": false, "nearest_neighbours_Å": {"H–O": 0.97, "Si–O": 1.61, "U–O": 1.81, "Cu–O": 1.95}, "neighbours": {"Cu": "6 O (2 at 1.95, 2 at 1.98 and 2 at 2.47 Å) [CuO₆ octahedron, uneven bonds, angles 85 to 95°]", "U": "7 O (2 at 1.81 to 1.83 and 5 at 2.28 to 2.46 Å, the nearest two 178° apart) [distorted UO₇ pentagonal bipyramid]", "H1, H2 and H5": "1 O at 0.99 to 1.01 Å, facing 1 O at 1.59 to 1.64 Å (O–H···O 172 to 177°)", "H3, H4, H6 and H7": "1 O at 0.97 Å, facing 1 O at 1.83 to 1.91 Å (O–H···O 152 to 160°)", "Si": "4 O at 1.61 to 1.65 Å [SiO₄ tetrahedron, angles 99 to 115°]", "O1": "1 H at 1.59 Å (bonded to another atom), 1 Si at 1.61 Å and 1 U at 2.28 Å", "O2 and O4": "2 H at 0.97 to 1.01 Å (104 to 108° apart) and 1 Cu at 1.95 to 1.98 Å", "O3": "1 H at 0.97 Å and 1 Si at 1.65 Å", "O5 and O6": "1 Si at 1.62 to 1.63 Å and 2 U at 2.31 to 2.46 Å", "O7": "1 U at 1.81 Å and 1 Cu at 2.47 Å", "O8": "1 U at 1.83 Å", "O9": "2 H at 0.97 Å (108° apart)"}, "shortest_distances_of_other_pairs_Å": {"U–Si": 3.16, "U–U": 3.93}, "lowest_mixture_of_other_formulas": [{"formula": "H2O", "space_group": "Cmc2_1", "share_of_atoms": 0.568, "formation_energy_eV_per_atom": -1.045, "structure_is_from": "the Materials Project"}, {"formula": "CuU3O10", "space_group": "P-1", "share_of_atoms": 0.252, "formation_energy_eV_per_atom": -2.887, "structure_is_from": "the Materials Project"}, {"formula": "SiO2", "space_group": "P3_221", "share_of_atoms": 0.162, "formation_energy_eV_per_atom": -3.021, "structure_is_from": "the Materials Project"}, {"formula": "CuO", "space_group": "C2/c", "share_of_atoms": 0.018, "formation_energy_eV_per_atom": -0.771, "structure_is_from": "the Materials Project"}], "energy_above_that_mixture_meV_per_atom": 7}, "measured": ["Measured: density 3.83 g/cm³ (cuprosklodowskite)."], "structure": {"cell": {"a": 6.641, "b": 7.055, "c": 9.293, "alpha": 69.67, "beta": 71.1, "gamma": 88.77}, "sites": [["Cu", "1a", 0, 0, 0], ["U", "2i", 0.3587, 0.2439, 0.5228], ["H", "2i", 0.0388, 0.7156, 0.8854], ["H", "2i", 0.12, 0.913, 0.2447], ["H", "2i", 0.2133, 0.7113, 0.9707], ["H", "2i", 0.1724, 0.3409, 0.2476], ["H", "2i", 0.3002, 0.8754, 0.1], ["H", "2i", 0.4061, 0.2065, 0.0233], ["H", "2i", 0.4728, 0.5983, 0.1279], ["Si", "2i", 0.141, 0.7374, 0.5511], ["O", "2i", 0.0011, 0.2126, 0.567], ["O", "2i", 0.0673, 0.7397, 0.9766], ["O", "2i", 0.022, 0.3271, 0.2588], ["O", "2i", 0.1988, 0.976, 0.1234], ["O", "2i", 0.3033, 0.566, 0.5275], ["O", "2i", 0.313, 0.9221, 0.516], ["O", "2i", 0.3011, 0.1435, 0.741], ["O", "2i", 0.4112, 0.35, 0.3029], ["O", "2i", 0.4552, 0.7141, 0.0392]], "relaxed_in": "r²SCAN", "before_relaxation": {"source": "a calculated one from the Open Quantum Materials Database", "left_out_as_compressed": true, "compared_with": "the relaxed cell, which is over 3% larger"}}, "notes_on_the_results": {"notes": ["DFT reaches this structure both by itself and after a learned potential has taken the relaxation's first steps. No distortion of lower symmetry was looked for, except any that an order of spins or orbitals brings, so the crystal may be unstable against one.", "Another state ties with parallel spins, which are shown by convention.", "The lowest orders that were compared lie within 1 meV per magnetic atom of each other, so in this method the crystal would order only below about 10 K, if at all, unless other pairs of spins couple more strongly.", "Through its 6 O, Cu shares corners with 2 U. Through its 7 O, U shares edges with 2 U and 1 Si, and corners with 1 Cu and 3 Si. Through its 4 O, Si shares an edge with 1 U, and corners with 3 U.", "The formation energy is relative to fcc Cu, α-U, H₂ molecules, diamond Si and O₂ molecules.", "The magnetic order is undecided, since the lowest states are too close to rank with confidence.", "The band gap is indirect, from a point near k = (−0.31, 0.39, 0.4) to the zone-boundary point k = (0.5, 0, 0.5). Both edges of the gap belong to the minority spin. The least direct gap within one spin lies at the zone-boundary point k = (0, 0, 0.5). Here k is in the reciprocal axes of the conventional cell.", "Without a U, the gap in r²SCAN of a compound with moments on an open d shell can be several times too narrow."]}, "run_times": {"relaxation_and_ground_state": ["The learned potential PET-OMat, first guess at the structure, which DFT may not use (37 atoms): 12 s on 4 vCPUs (Intel Xeon).", "r²SCAN single point, 16 runs (spin-polarised): from 8 s (37 atoms, 18 k-points, light settings) to 37 s (74 atoms, 8 k-points, light settings) on 16 vCPUs (Intel Xeon), summing to 4.1 min.", "r²SCAN single point (37 atoms, 18 k-points, light settings): 12 s on 4 vCPUs (Intel Xeon).", "r²SCAN relaxation, 5 runs (spin-polarised): from 2.2 min (37 atoms, 16 k-points, 7 steps) to 8.0 min (37 atoms, 36 k-points, 15 steps) on 16 vCPUs (Intel Xeon), summing to 20 min.", "r²SCAN single point with band energies, 3 runs (37 atoms, spin-polarised): from 13 s (18 k-points, bands at 16 k-points) to 88 s (120 k-points, bands at 60 k-points) on 16 vCPUs (Intel Xeon), summing to 3.0 min.", "r²SCAN+SOC single point with band energies (37 atoms, 18 k-points, bands at 16 k-points): 42 s on 16 vCPUs (Intel Xeon).", "Together these used 7.4 vCPU-hours."]}}